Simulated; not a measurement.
{"formula": "AgCu3F6", "space_group": "C2/m", "property": "magnetic ordering temperature, exchange couplings and magnons", "method": {"name": "r²SCAN+U (U = 3 eV on Cu) fit to collinear orders' energies, with a classical Monte Carlo", "program": "The DFT code and UppASD 6.0.2", "known_error": "Our tests had too few crystals with such spins to give its error."}, "notes": ["These values belong to the calculated collinear order, which may well not be the real one, and another order would have others.", "The couplings are from the energies of collinear orders, with the relaxed crystal held. 19 runs were made, in cells of up to 20 atoms. The k-meshes have 72 to 144 points.", "The Curie–Weiss temperature is much rougher than an ordering temperature, and can have the wrong sign where couplings compete.", "With the same couplings, quantum spins S would have mean-field and Curie–Weiss temperatures (S + 1)/S times as large as these classical ones.", "With a U the couplings and magnons may still be too strong. Classical spins order too low, which can hide that in the temperature.", "An element's sites are numbered as they come in the structure.", "The remaining notes are on the crystal's structure and ground state.", "In our tests on five chlorides and bromides, the gap in r²SCAN with a U was up to 1.5 eV too narrow. We have tested no fluoride, whose gap may be several eV too narrow.", "r²SCAN+U can choose the wrong magnetic order, or give one to a crystal that really has none.", "Where Cu is beyond divalent, the gap and the moments can be false: r²SCAN with a U gave both to LaCuO₃, whose films are paramagnetic metals (Wang et al., arXiv:2504.07369, 2025).", "With a U, an order of the d orbitals can distort a crystal far more than it really does."], "caution": "Some of these results are doubtful; see the notes after them.", "structure": {"cell": {"a": 10.817, "b": 7.307, "c": 3.142, "beta": 92.59}, "sites": [["Ag", "2a", 0, 0, 0], ["Cu", "2b", 0, 0.5, 0], ["Cu", "4f", 0.25, 0.25, 0.5], ["F", "4i", 0.1895, 0, 0.4673], ["F", "8j", 0.1242, 0.2966, 0.8944]], "relaxed_in": "r²SCAN+U (U = 3 eV on Cu)", "starting_structure": "a calculated one from the Alexandria database"}, "values": {"neel_temperature_K": null}, "ground_state": {"method": "r²SCAN+U", "program": "dft", "energy_above_hull_meV_per_atom": 90, "magnetic_order": "antiferromagnetic"}, "notes_on_the_results": {"notes": ["Without a U, this fit gave KCuF₃ five times its measured temperature, so with spins on Cu none of the figures below is given as a value.", "They are fitted to E = −Σ J e·e over pairs of unit vectors, so a positive J favours parallel spins. There are 10 couplings, out to 7.3 Å, which take in those of longer bonds. Of the couplings, 1 is too small to tell from none, and taken as none. The fit has no separate term for 3 bonds within that reach, the shortest at 6.28 Å, so their couplings are either missing or taken in by others. The model lacks a coupling between spins two steps apart along a row of neighbours, at 6.3 Å, which no order in a merely doubled cell can show. The fit misses the energies by 0.02 meV per spin, where those energies span 30 meV per spin. The spins are Cu2 1.0 μB, by the orders' net moments.", "The chief couplings in meV, each with the first atom's number of such neighbours and how their spins lie: Cu2–Cu2 +0.04 (2 at 3.14 Å, parallel), −13.7 (2 at 3.65 Å, opposed), +0.06 (4 at 4.82 Å, opposed), +0.08 (2 at 5.41 Å, opposed), +0.28 (2 at 6.13 Å, opposed), +0.02 (2 at 6.53 Å, parallel), +1.0 (2 at 7.14 Å, parallel), +0.25 (2 at 7.14 Å, parallel), −0.38 (2 at 7.31 Å, parallel).", "All of one atom's couplings add up to: Cu2 +28.2 meV. In such a sum each counts as positive where it favours this order. In the model, parallel spins lie 26 meV per spin above this order, with the structure held.", "Cooled in UppASD, the model ends in another collinear order, 0.27 meV per spin below this order. That gain is 1.9% of the cooled state's energy. In that state the Cu2–Cu2 pairs at 4.82 Å that are opposed in this order have a mean cosine of +1.00, and the Cu2–Cu2 pairs at 5.41 Å that are opposed in this order have a mean cosine of +1.00.", "In a classical Monte Carlo (UppASD) the cooled state orders at 36 K, against 111 K in mean field. That state isn't the collinear order that was calculated. In one direction its order has next to no stiffness, since its layers or chains are hardly coupled or since couplings cancel, and a lone layer or chain of such spins never quite orders. So the Monte Carlo's figure is only an estimate: the temperature at which the order spreads across the finite sample that was simulated, or across one of its layers. Whether and where the real crystal orders would depend on its anisotropy and on quantum fluctuations, which are left out. The Curie–Weiss temperature is −95 K for these classical spins.", "The remaining notes are on the crystal's structure and ground state.", "The crystal's relaxation began in space group Cmmm with 10 atoms in the primitive cell, and didn't keep that symmetry."]}, "run_times": {"this_property": ["r²SCAN+U single point, 18 runs (spin-polarised): from 10 s (20 atoms, 72 k-points) to 45 s (20 atoms, 96 k-points) on 16 vCPUs, summing to 6.2 min.", "r²SCAN+U single point (10 atoms, 144 k-points, spin-polarised): 24 s on 4 vCPUs (AMD EPYC).", "UppASD, classical Heisenberg Monte Carlo temperature scan with the model's ground state (2 spins and 20 couplings per cell, supercells of some thousands of spins): 36 s on 16 vCPUs (AMD EPYC).", "Together these used 1.8 vCPU-hours."]}}